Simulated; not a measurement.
{"material": "amorphous Si₄₀Se₆₀", "nominal_atomic_percent": {"Se": 60.0, "Si": 40.0}, "how_its_cells_were_made": "A learned potential (a NEP) cooled 6 melts of about 100 atoms (starting temperature 1200 K) at 0.7 K/ps, under 0.3 GPa, and another, PET-MAD, annealed them. VASP, in r²SCAN+rVV10 without spin, then relaxed each glass's atoms and volume at 0 K. The melts were cooled under a load, which was chosen to bring six trial glasses near their measured densities. So fast a quench leaves more disorder than a real glass has, and the composition may really crystallise or unmix.", "cell": "Number 6 of 6. One cell's values scatter about the glass's.", "atoms_in_the_cell": {"Se": 60, "Si": 40}, "structure": {"method": "A learned potential's quench, last relaxed in r²SCAN+rVV10 by our DFT code.", "cubic_cell_side_angstrom": 14.789, "positions_angstrom": {"Se": [[13.06, 8.75, 5.76], [5.11, 14.41, 5.58], [9.83, 11.38, 1.92], [1.99, 11.16, 14.65], [7.75, 11.78, 11.72], [13.27, 8.37, 2.09], [4.02, 3.13, 9.17], [2.71, 10.29, 10.31], [12.32, 14.24, 8.86], [13.46, 12.48, 2.98], [0.08, 12.61, 11.22], [8.78, 0.68, 5.66], [2.72, 9.19, 2.72], [10.84, 6.52, 7.87], [0.85, 2.41, 13.94], [9.47, 3.92, 13.46], [6.84, 2.69, 0.52], [4.12, 8.27, 14.13], [2.25, 12.64, 7.81], [5.81, 10.66, 8.4], [10.88, 7.28, 14.51], [4.97, 13.58, 10.09], [7.14, 6.76, 7.45], [0.7, 6.73, 14.69], [3.52, 9.09, 6.05], [9.71, 0.15, 11.63], [11.65, 2.85, 10.02], [14.68, 4.26, 8.86], [11.24, 11.44, 11.11], [8.63, 13.09, 8.6], [7.31, 14.44, 2.3], [3.82, 14.26, 0.09], [1.57, 6.26, 4.13], [13.1, 0.39, 12.5], [5.68, 10.98, 1.29], [7.65, 4.39, 10.29], [0.9, 7.47, 7.58], [2.1, 12.99, 3.39], [0.21, 14.26, 0.5], [1.74, 0.82, 10.71], [13.22, 5.14, 12.34], [13.86, 10.84, 8.45], [1.11, 7.35, 11.07], [13.07, 1.59, 3.7], [6.21, 2.82, 4.04], [7.32, 6.7, 13.59], [4.0, 5.38, 6.71], [11.0, 12.39, 5.53], [7.36, 11.36, 4.73], [11.54, 14.42, 0.6], [9.89, 8.19, 4.27], [4.93, 1.65, 12.38], [11.15, 4.71, 4.74], [3.24, 3.4, 1.64], [8.3, 8.04, 10.51], [9.63, 9.79, 7.44], [8.46, 5.55, 2.09], [9.96, 2.28, 2.2], [13.02, 4.52, 1.43], [4.69, 6.79, 10.39]], "Si": [[2.12, 3.95, 12.82], [5.34, 11.18, 3.62], [0.03, 1.75, 11.92], [3.57, 5.33, 8.95], [0.62, 5.75, 12.63], [4.35, 13.29, 3.7], [5.65, 3.49, 13.54], [3.69, 9.97, 0.8], [3.47, 6.82, 2.83], [6.84, 6.44, 9.7], [13.71, 3.53, 10.81], [13.19, 12.63, 0.56], [8.51, 12.63, 3.3], [7.47, 4.64, 12.56], [10.99, 8.26, 6.47], [9.49, 12.85, 10.71], [11.97, 6.54, 1.59], [6.83, 0.66, 4.45], [6.8, 12.27, 9.69], [2.05, 13.11, 1.06], [3.72, 4.54, 14.44], [5.19, 2.29, 2.04], [10.01, 14.08, 4.29], [12.01, 9.2, 3.78], [8.95, 7.8, 8.36], [11.8, 3.33, 3.0], [3.16, 2.56, 11.21], [9.13, 5.83, 14.66], [1.33, 6.0, 9.25], [10.35, 6.14, 3.19], [2.98, 6.62, 0.47], [2.56, 7.04, 6.05], [13.0, 12.34, 9.95], [3.94, 11.79, 9.09], [11.74, 0.69, 10.72], [1.02, 11.55, 9.43], [4.8, 8.88, 4.06], [4.86, 14.75, 2.0], [11.32, 0.47, 2.66], [11.56, 11.46, 3.49]]}}, "density": {"method": "The volume that VASP's r²SCAN+rVV10 gave after the learned potential's quench.", "known_error": "It was about 4% under the measured density in 32 chalcogenide glasses and films.", "g_per_cm3": 3.01}, "thermal_conductivity": {"method": "Calculated by the harmonic theory of Allen and Feldman, in r²SCAN+rVV10 without spin, by our plane-wave PAW DFT code. That relaxed the cell's atoms again at its volume, to 0.003 eV/Å, and found its force constants by perturbation theory, at 300 eV and Γ. They were interpolated to 4×4×4 wavevectors, with the long-ranged forces of the Born charges. A mode's diffusivity sums its couplings to the others by the heat flux, and we gave that sum's delta function a Gaussian's standard deviation of 0.54 meV, which is four spacings of the lower half of the modes. The modes have Bose–Einstein statistics, and the structure is frozen at every temperature. Anharmonicity, the long free paths of sound waves, any electrons' heat and a film's interfaces are left out.", "known_error": "It usually reads low, and it failed its check on changes. For about 35 chalcogenide glasses and films at room temperature, it gave a median of about 0.75 of the measured value, and 0.6 to 1.15 for eight in ten. Most bulk selenides read about 0.7, as did Ge₂Sb₂Te₅, the best-measured film, while one laboratory's films and two Te-rich glasses mostly read high. It followed the changes among bulk Ge–Ga–Se glasses, but among like tellurides it did worse than assuming none. Other temperatures are unchecked, and many such glasses soften or crystallise below 600 K.", "at_300_k_w_per_m_k": 0.179, "along_x_y_and_z_at_300_k_w_per_m_k": [0.248, 0.164, 0.124], "by_temperature_w_per_m_k": {"100 K": 0.136, "150 K": 0.154, "200 K": 0.166, "250 K": 0.174, "300 K": 0.179, "400 K": 0.184, "500 K": 0.187, "600 K": 0.189}}, "dielectric_response": {"method": "Perturbation theory in r²SCAN+rVV10 by our DFT code, on one shifted k-point, with the ions' part from the harmonic modes at Γ. One soft mode can dominate that part in a cell.", "known_error": "These weren't checked against measurements, and defect levels in a quenched cell's gap can inflate them. In 99 chalcogenide cells the electronic constant was a median 6% above that of a method in VASP, and the static one 9%.", "electronic_dielectric_constant": 4.92, "static_dielectric_constant": 6.9, "mean_born_charges_e": {"Se": -1.15, "Si": 1.73}}, "run_times": ["r²SCAN+rVV10 relaxation, perturbation theory with a field and Allen–Feldman sums in our DFT code (100 atoms): 930 s on 16 vCPUs (AMD EPYC)."]}